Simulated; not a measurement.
{"formula": "PbMnO3", "space_group": "P2/c", "property": "orbital make-up of the electronic states", "method": {"name": "r²SCAN+U+rVV10 (U = 1.7 eV on Mn), with Löwdin's projections of the states", "program": "our DFT code", "known_error": "In our tests on eleven compounds of Cr to Ni, VASP's U, which acts on other orbitals than our DFT code's, gave the d states 1 to 9 points more of the valence edge, in one made the lowest empty state another band's, and moved the d states' centre up by up to 0.4 eV and the anion's p down by up to 0.6 in the five where those were compared, while another choice of orbitals often changes a share by 10 to 60% of itself."}, "notes": ["Our DFT code projects the states on free atoms' orbitals, made orthogonal by Löwdin's method, and our own script averages over energy, so counts and shares are approximate.", "A shell's centre is the mean energy of the middle 80% of its filled states, over all its element's atoms, and its marks are the means around their 10% and 90% points. Its count includes its share of the bonds, so a formally empty shell has one too.", "What a shell has below the lowest energy that is counted, as in the 2s bands of N, O and F, is left out, so its count can be short.", "Energies are from the Fermi level, and states are counted down to −12 eV, or −17 for Pb 6s. A shell may have gaps between its marks, so its centre is a mean and needn't be a level. Weight in a distant band can pull a mark far out, and the centre too.", "The U lowers the filled states of the shell that it acts on and raises the empty ones, so these figures depend on its size.", "Densities of states are of both spins, and are converged to about 5%, except beside narrow peaks and in dips. Those at the Fermi level are averaged over about 0.1 eV, so beside a steep edge they take in its tail.", "The rest of the states lies in shells that aren't named, such as most elements' outer s, or in no orbital, as between the atoms. Most metals' empty p shells aren't projected on, so their neighbours' counts and shares take in part of that weight.", "These states are calculated without spin–orbit coupling, which would split Pb 6p.", "The remaining notes are on the crystal's structure and ground state.", "r²SCAN+U+rVV10 can choose the wrong magnetic order, or give one to a crystal that really has none."], "caution": "The crystal's structure or ground state is in some doubt; see the notes after the results.", "structure": {"cell": {"a": 10.066, "b": 5.712, "c": 4.949, "beta": 96.42}, "sites": [["Pb", "4g", 0.3704, 0.2193, 0.4768], ["Mn", "2e", 0, 0.1259, 0.25], ["Mn", "2e", 0, 0.6238, 0.25], ["O", "4g", 0.0971, 0.3773, 0.1053], ["O", "4g", 0.0973, 0.1252, 0.6048], ["O", "4g", 0.4023, 0.1783, 0.9686]], "relaxed_in": "r²SCAN+U+rVV10 (U = 1.7 eV on Mn)", "starting_structure": "a calculated one from the Materials Project"}, "values": {"filled_shells": {"Pb 6s": {"electrons_per_atom": 1.7, "centre_eV": -5.94, "lower_mark_eV": -7.7, "upper_mark_eV": -0.7}, "Pb 6p": {"electrons_per_atom": 1.1, "centre_eV": -2.6, "lower_mark_eV": -5.5, "upper_mark_eV": -0.6}, "Mn 3d": {"electrons_per_atom": 4.8, "centre_eV": -6.03, "lower_mark_eV": -8.3, "upper_mark_eV": -3.5}, "O 2p": {"electrons_per_atom": 4.9, "centre_eV": -4.33, "lower_mark_eV": -7.4, "upper_mark_eV": -1.2}}, "states_at_the_fermi_level_per_eV_per_atom": 0.11, "mean_states_per_eV_per_atom_in_ranges_from_the_fermi_level": {"−1.5 to 0 eV": 0.33, "−0.3 to 0 eV": 0.37, "0 to 0.3 eV": 0.35, "0 to 1.5 eV": 0.48}, "shares_at_the_fermi_level_percent": {"O 2p": 52, "Mn 3d": 27, "Pb 6s": 9, "Pb 6p": 7, "the rest": 4}, "states_at_the_fermi_level_per_eV_per_atom_of_its_element": {"Pb 6s": 0.048, "Pb 6p": 0.039, "Mn 3d": 0.14, "O 2p": 0.092}}, "ground_state": {"method": "r²SCAN+U+rVV10", "program": "our DFT code", "energy_above_hull_meV_per_atom": 132, "magnetic_order": "ferromagnetic", "kind_of_order_is_decided_in_this_method": false}, "notes_on_the_results": {"notes": ["Within 1.5 eV of the Fermi level the density of states, per eV and atom and averaged over about 0.1 eV, is highest (0.83) at +0.85 eV. It stays above half of that from +0.68 to +1.13 eV. Within 1.5 eV of the Fermi level it is lowest (0.11) at the Fermi level.", "The remaining notes are on the crystal's structure and ground state.", "The crystal lies 132 meV per atom above another structure of this formula, one from Alexandria in space group R-3.", "The magnetic order is undecided, since the lowest states are too close to rank with confidence.", "The electrons with a U may settle in several states, and this is the lowest that a search found in this cell.", "The crystal comes out as a metal with its U, which suits insulators: a U favours moments, and an order of charges or orbitals that would open a gap can be missed."]}, "run_times": {"this_property": ["Our DFT code, r²SCAN+U+rVV10 single point with density of states (20 atoms, 168 k-points, 1,176-point k-mesh for the density of states, spin-polarised): 7.3 min on 16 vCPUs (Intel Xeon)."]}}